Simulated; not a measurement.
{"formula": "Sc5PS4", "space_group": "Immm", "property": "optical response and colour of a metal", "method": {"name": "r²SCAN", "program": "dft", "known_error": "In our tests on 21 metals, its reflectance near 633 nm missed the measured one by 4 percentage points in the median, but by 19 to 28 in copper, TiN and AuAl₂, and in an earlier test by 38 in VN."}, "notes": ["The spectrum is that of independent particles, without local fields or spin–orbit coupling. The free electrons' damping isn't calculated, but taken as 0.1 eV. The transitions between bands are smeared by 0.1 eV, and their lifetimes, which would smooth peaks and dips, are left out.", "A reflectance is a flat surface's at normal incidence, and the colour is that of its mirror reflection in daylight. They and ε are means over polarisations. The film is free-standing and has that mean ε, and the sunlight is AM1.5G. The sphere is far smaller than the wavelength, and a value for a range is a mean over photon energy. The dip is the lowest clear local minimum from 390 to 750 nm, and its place is only rough.", "The lowest plasmon is taken as the first energy at which ε₁ rises through zero with an ε₂ under 2, or under 5 if that zero is sharp. The strongest peak of energy loss can lie far higher."], "structure": {"cell": {"a": 3.702, "b": 5.224, "c": 18.516}, "sites": [["Sc", "2a", 0, 0, 0], ["Sc", "4i", 0, 0, 0.2007], ["Sc", "4i", 0, 0, 0.4025], ["P", "2d", 0.5, 0, 0.5], ["S", "4j", 0.5, 0, 0.1011], ["S", "4j", 0.5, 0, 0.2999]], "relaxed_in": "r²SCAN", "starting_structure": "a calculated one from the Alexandria database"}, "values": {"unscreened_plasma_energy_of_free_electrons_eV": 5.75, "least_unscreened_plasma_energy_over_polarisations_eV": 5.58, "polarisation_of_plasmon_and_onset": "none, as they are those of the mean ε", "lowest_plasmon_eV": 2.26, "interband_onset_eV": null, "width_of_clear_window_above_plasmon_eV": 0.0, "reflectance_percent": {"450 nm": 14, "550 nm": 21, "633 nm": 54, "650 nm": 60}, "permittivity_at_633_nm": {"ε1": -2.5, "ε2": 2.2}, "dip_in_reflectance": {"wavelength_nm": 500, "reflectance_percent": 11}, "interband_ε2": {"0.5 eV": 6.0, "0.75 eV": 2.2, "1 eV": 1.5, "1.25 eV": 1.4, "1.5 eV": 1.4, "2 eV": 1.8, "3 eV": 3.1, "5 eV": 6.1}, "plasmonic_quality_−ε1/ε2_at_633_nm": 1.1, "colour_CIELAB": {"L*": 58, "a*": 31, "b*": 25, "C*": 40}, "sunlight_absorbed_by_an_opaque_piece_percent": 38, "daylight_through_a_10_nm_film_percent": 80, "width_of_hyperbolic_range_eV": 0.0, "absorption_of_a_small_sphere_in_water_um2_per_um3": {"400 to 700 nm": 34, "700 to 1350 nm": 11}, "mean_interband_ε2_from_800_to_2500_nm": 2.0}, "ground_state": {"method": "r²SCAN", "program": "dft", "energy_above_hull_meV_per_atom": 9, "magnetic_order": "none"}, "notes_on_the_results": {"notes": ["The free electrons' plasma energy is 5.75 eV (5.6 along a, 6.1 along b and 5.6 along c). With the transitions between bands, the lowest plasmon lies at 2.26 eV, where the mean ε₁ rises through zero and ε₂, with the free electrons' part, is 1.9. By axis, the lowest plasmons are: 2.24 eV along a, 2.30 eV along b and 2.25 eV along c.", "Up to 8 eV, the mean ε₂ of the transitions between bands has a local peak of 8.2 at 5.7 eV. It is already over 1 at 0.3 eV, the lowest energy that is looked at, so no onset is given. It is over 1 at the plasmon, so no clear window, in which it would stay under 1, opens there.", "At 633 nm, depending on the polarisation, it reflects 54% along a, 56% along b and 53% along c, a contrast of 3 points.", "Between 0.5 and 5 eV, a small sphere of it in water absorbs with its most prominent peak at 1.86 eV, where its cross-section for each volume is 96 μm² per μm³ and ε is −3.4 + 2.0i for the polarisation that absorbs most. The sphere's plasmon needs ε₁ near −3.5 and a small ε₂."]}, "run_times": {"this_property": ["r²SCAN single point with independent-particle optics (10 atoms, 336 k-points, 78 empty bands): 97 min on 4 vCPUs (AMD EPYC)."]}}